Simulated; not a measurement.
{"material": "amorphous Fe₇₈B₁₃Ta₉", "nominal_atomic_percent": {"B": 13.0, "Fe": 78.0, "Ta": 9.0}, "how_its_cells_were_made": "The learned potential PET-OMat-S 1.0 cooled 4 melts of about 100 atoms (starting temperature 3300 to 4200 K) at 91 to 110 K/ps, with its pressure corrected to DFT's, to 45% of their starting temperature, and then to 300 K in a few ps. VASP, in r²SCAN at one k-point, with collinear spin from a ferromagnetic start, then relaxed each glass's atoms and volume at 0 K. So fast a quench leaves more disorder than a real glass has, and the composition may really crystallise or unmix.", "cell": "Number 1 of 4. One cell's values scatter about the glass's.", "atoms_in_the_cell": {"B": 13, "Fe": 78, "Ta": 9}, "structure": {"method": "A learned potential's quench, relaxed in r²SCAN by VASP.", "cubic_cell_side_angstrom": 10.527, "positions_angstrom": {"B": [[5.66, 7.67, 1.11], [2.56, 0.19, 8.18], [8.62, 5.41, 4.78], [0.57, 5.45, 2.87], [6.25, 10.38, 3.93], [3.55, 5.59, 2.55], [9.88, 9.52, 9.68], [4.07, 3.7, 7.06], [3.19, 6.63, 7.96], [4.36, 5.11, 4.04], [7.17, 5.38, 1.42], [8.08, 6.33, 8.92], [1.26, 4.99, 6.12]], "Fe": [[2.76, 8.03, 6.12], [8.15, 9.44, 3.28], [3.45, 3.91, 10.27], [5.03, 2.78, 8.8], [8.68, 1.97, 7.54], [1.91, 10.43, 2.07], [1.88, 6.99, 2.36], [4.99, 0.23, 9.12], [9.31, 10.4, 6.44], [10.08, 5.75, 8.82], [5.47, 6.67, 5.12], [6.27, 9.57, 0.47], [8.47, 3.73, 5.96], [5.86, 4.14, 0.18], [1.92, 0.02, 5.97], [2.31, 2.29, 1.42], [4.36, 9.81, 7.09], [4.89, 7.5, 7.22], [8.77, 2.6, 0.5], [7.03, 1.39, 9.97], [4.06, 6.15, 0.67], [4.55, 8.04, 9.73], [4.37, 3.35, 5.05], [3.41, 5.5, 6.08], [2.3, 4.36, 3.76], [10.43, 4.33, 4.56], [4.86, 5.29, 8.41], [8.66, 10.24, 0.74], [5.12, 0.83, 5.41], [0.88, 2.25, 3.51], [8.67, 5.14, 0.15], [8.97, 2.53, 3.29], [4.37, 3.7, 2.27], [10.48, 3.75, 1.86], [2.02, 4.8, 1.37], [6.01, 8.45, 3.12], [1.93, 8.92, 3.89], [2.25, 8.23, 0.4], [9.86, 6.18, 6.11], [6.49, 0.87, 7.4], [0.49, 7.89, 9.48], [4.34, 9.24, 4.66], [0.02, 6.33, 0.9], [10.5, 1.19, 1.36], [9.14, 7.96, 7.63], [1.2, 6.73, 7.37], [9.83, 1.13, 9.38], [4.93, 1.83, 0.72], [3.56, 10.3, 0.33], [6.48, 6.41, 10.24], [0.02, 8.93, 1.35], [4.67, 0.14, 2.53], [7.82, 7.39, 1.69], [3.62, 7.08, 3.91], [8.68, 7.85, 10.12], [6.12, 3.33, 6.67], [10.31, 1.95, 5.6], [2.16, 6.08, 9.71], [8.09, 10.07, 8.7], [3.67, 1.65, 7.12], [7.25, 0.91, 2.15], [0.56, 9.64, 7.82], [5.63, 6.1, 2.49], [2.03, 3.05, 5.87], [10.43, 3.9, 7.26], [2.79, 1.8, 9.51], [7.59, 7.05, 4.25], [5.76, 2.06, 3.48], [1.39, 6.5, 4.75], [7.12, 3.39, 1.93], [6.71, 8.13, 8.52], [1.25, 10.46, 10.05], [1.05, 1.7, 7.74], [3.98, 8.46, 1.91], [0.17, 8.53, 5.67], [2.26, 4.36, 8.0], [8.76, 5.18, 2.72], [2.65, 8.68, 8.52]], "Ta": [[7.3, 6.01, 6.79], [6.89, 9.03, 5.86], [6.63, 4.36, 4.24], [7.65, 3.94, 8.75], [7.69, 1.33, 5.06], [10.35, 10.47, 3.78], [3.08, 1.38, 4.04], [0.55, 3.53, 9.9], [9.94, 7.41, 3.46]]}}, "density": {"method": "The volume that VASP's r²SCAN gave after the learned potential's quench.", "known_error": "Against 31 measured amorphous metals it was 3% high on average, and its root-mean-square error in a change was 9%.", "g_per_cm3": 8.72}}